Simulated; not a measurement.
{"formula": "Ba3PuTi2O9", "space_group": "P-3m1", "property": "band gap", "method": {"name": "HSE06, without phonons or spin–orbit coupling", "program": "dft", "known_error": "We have no test on such magnets, and in our tests on four magnetic dioxides of actinides HSE06 missed the measured gap by 0.3 eV on average."}, "notes": ["Whether the gap is direct is judged in the zone of the magnetic cell, which is twice as large as the crystal's primitive cell and folds its bands.", "Spin–orbit coupling, which is left out, splits a partly filled f shell, and may change this gap markedly.", "The remaining notes are on the crystal's structure and ground state.", "A partly filled 5f shell has several states in r²SCAN, and a calculation can end in one that is up to 0.1 eV per atom above the lowest, with another gap and another ranking of the magnetic orders.", "r²SCAN puts the filled 5f levels of plutonium too high and the empty ones too low, so the real gap may be much wider than r²SCAN's, as it was by 1.5 to 2 eV in our tests of three dioxides.", "r²SCAN can choose the wrong magnetic order, or give one to a crystal that really has none."], "caution": "The crystal's structure or ground state is in some doubt; see the notes after the results.", "structure": {"cell": {"a": 5.812, "c": 7.206}, "sites": [["Ba", "1a", 0, 0, 0], ["Ba", "2d", "1/3", "2/3", 0.3178], ["Pu", "1b", 0, 0, 0.5], ["Ti", "2d", "1/3", "2/3", 0.8414], ["O", "3e", 0.5, 0, 0], ["O", "6i", 0.1755, 0.8245, 0.683]], "relaxed_in": "r²SCAN", "starting_structure": "a calculated one from the Alexandria database"}, "values": {"band_gap_eV": 3.21, "gap_type": "direct", "least_direct_gap_eV": 3.21, "band_gap_with_spin_orbit_eV": null}, "ground_state": {"method": "r²SCAN", "program": "dft", "energy_above_hull_meV_per_atom": 19, "band_gap_eV": 1.22, "band_gap_with_spin_orbit_eV": 1.23, "magnetic_order": "antiferromagnetic"}, "notes_on_the_results": {"notes": ["HSE06 with spin–orbit coupling isn't set up here for magnets. The change that the coupling makes in r²SCAN would leave a gap of 3.22 eV, but what it does to this partly filled shell there needn't hold in HSE06.", "The remaining notes are on the crystal's structure and ground state.", "The ground state's moments on plutonium are the spins alone, without the orbital moments that spin–orbit coupling brings. The real moments on plutonium, and their order, may be quite different, or they may vanish."]}, "run_times": {"this_property": ["HSE06 single point with band energies, 2 runs (30 atoms, 24 k-points, bands at 6 k-points, spin-polarised): 15 to 38 min each on 16 vCPUs (Intel Xeon).", "PBEsol+U single point, 2 runs (30 atoms, 9 k-points, spin-polarised): 23 to 37 s each on 4 vCPUs (Intel Xeon).", "PBEsol+U search for the lowest filling of the orbitals (30 atoms, 9 k-points, spin-polarised, light settings): 2.8 min on 4 vCPUs (Intel Xeon).", "Together these used 14 vCPU-hours."]}}